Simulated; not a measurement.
{"formula": "HgCl2", "space_group": "Pnma", "property": "the band gap in the modified Becke–Johnson potential, a semilocal stand-in for a hybrid", "method": {"name": "the mBJ potential, starting from the crystal as relaxed in r²SCAN+rVV10", "program": "VASP 6.6.1", "run_in": "mBJ", "in_general": "Tran and Blaha's potential (2009) is made for gaps. It is self-consistent on the ground state's structure and magnetic order, without spin–orbit coupling. In our tests against measured gaps, it erred by 0.2 eV without bias for 29 common s–p semiconductors, where r²SCAN was 0.55 too low. mBJ averaged 0.7 too low for wide-gap insulators, 0.4 for empty d shells and 1.3 for copper(I). Open d shells can be far off. VASP gives the potential and its levels, and our own scripts find the band edges.", "caveats": ["The authors of mBJ fitted its two parameters to the measured band gaps of 23 solids, and this crystal may have been among them."]}, "structure": {"cell": {"a": 12.642, "b": 5.863, "c": 4.269}, "sites": [["Hg", "4c", 0.1249, 0.25, 0.0462], ["Cl", "4c", 0.2676, 0.25, 0.3831], ["Cl", "4c", 0.4833, 0.25, 0.7941]], "relaxed_in": "r²SCAN+rVV10", "starting_structure": "a measured one from the Crystallography Open Database"}, "values": {"band_gap_in_mBJ_in_eV": 4.2, "excess_of_the_least_direct_gap_over_the_band_gap_in_mBJ_in_eV": 0}, "notes_on_the_results": {"notes": ["Band gap in mBJ, by VASP, on the structure that r²SCAN+rVV10 gave: 4.20 eV, direct, at Γ.", "The potential's strength c, which follows from the cell's mean of |∇ρ|/ρ, is 1.35. Becke and Johnson's own potential has c = 1.", "Band gap in r²SCAN+rVV10 itself, by our DFT code in the ground state: 3.16 eV, direct, at Γ."]}, "run_times": {"this_calculation": ["VASP, mBJ ground state and band-edge search (12 atoms, 32 k-points): 5.6 min on 16 vCPUs (Intel Xeon)."]}}